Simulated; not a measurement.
{"series": "Ions by the loss of CO from Ir(CO)L (L neutral), in the gas", "what_changes": "the ligand L", "about": "These values are gathered from the members' own records, and the series may have further members that aren't given here. A pair of members is compared in the methods that have both. The methods disagree on it if two put it in opposite orders, each by more than any stated margin, and it's otherwise too close to tell if one is within that margin. Signs are counted likewise. A percentage is null where the mean size is within the margin. Agreement between methods doesn't show that they're right.", "quantities": [{"quantity": "the threshold at 0 K of dissociative ionisation, in eV", "methods_and_checks": ["A threshold is the least energy that an electron has to bring for the parts at rest, with no barrier or resonance calculated, and a negative one means that the step gives out energy. Single points in PySCF, in a triple-zeta basis with diffuse functions (quadruple zeta for CCSD(T)), on ωB97X-D3(BJ) structures, with a shared spin–orbit shift and, unless the value is vertical, zero-point energy. A member may never have been made. Each ion has the lowest form that any start reached. Other isomers weren't searched for, and may lie lower. The check that follows covers only the members that are marked as within it. On 16 measured thresholds of dissociative ionisation (of halomethanes, three hydrides and three carbonyls), ωB97M-V is off by a mean of 0.25 eV (2.1%), which passes the limit of 3% that was set beforehand, as do its trends."], "members": [{"member": "e⁻ + Ir(C2H4)(CO) → Ir(C2H4)⁺ + CO + 2 e⁻ (L = C2H4, ethylene)", "ωB97M-V": 9.7, "PBE0-D3(BJ)": 10.01, "r²SCAN-D4": 10.27, "B2GP-PLYP-D3(BJ)": 10.12, "CCSD(T)": 9.9}, {"member": "e⁻ + Ir(CO)2 → Ir(CO)⁺ + CO + 2 e⁻ (L = CO, carbonyl)", "ωB97M-V": 10.38, "PBE0-D3(BJ)": 10.75, "r²SCAN-D4": 10.99, "B2GP-PLYP-D3(BJ)": 10.85, "CCSD(T)": 10.6}, {"member": "e⁻ + Ir(CO)(NO) → Ir(NO)⁺ + CO + 2 e⁻ (L = NO, nitrosyl)", "note": "ωB97M-V is 0.51 eV from CCSD(T) for this value, so the main value is unsure. The spin–orbit shift, which is only rough for a transition metal's ions, is 0.34 eV for this value. Its own record has more doubts.", "ωB97M-V": 10.23, "PBE0-D3(BJ)": 10.9, "r²SCAN-D4": 11.22, "B2GP-PLYP-D3(BJ)": 11.43, "CCSD(T)": 10.74}, {"member": "e⁻ + Ir(CO)(N2) → Ir(N2)⁺ + CO + 2 e⁻ (L = N2, dinitrogen)", "note": "ωB97M-V is 0.36 eV from CCSD(T) for this value, so the main value is unsure.", "ωB97M-V": 10.76, "PBE0-D3(BJ)": 11.28, "r²SCAN-D4": 11.66, "B2GP-PLYP-D3(BJ)": 11.39, "CCSD(T)": 11.12}, {"member": "e⁻ + Ir(CO)(CNMe) → Ir(CNMe)⁺ + CO + 2 e⁻ (L = CNMe, methyl isocyanide)", "ωB97M-V": 9.37, "PBE0-D3(BJ)": 9.75, "r²SCAN-D4": 10.01, "B2GP-PLYP-D3(BJ)": 9.87, "CCSD(T)": 9.64}, {"member": "e⁻ + Ir(CO)(PF3) → Ir(PF3)⁺ + CO + 2 e⁻ (L = PF3, trifluorophosphine)", "ωB97M-V": 10.11, "PBE0-D3(BJ)": 10.4, "r²SCAN-D4": 10.56, "B2GP-PLYP-D3(BJ)": 10.51, "CCSD(T)": 10.26}, {"member": "e⁻ + Ir(CO)(PH3) → Ir(PH3)⁺ + CO + 2 e⁻ (L = PH3, phosphine)", "ωB97M-V": 9.56, "PBE0-D3(BJ)": 9.9, "r²SCAN-D4": 10.13, "B2GP-PLYP-D3(BJ)": 9.99, "CCSD(T)": 9.79}, {"member": "e⁻ + Ir(CO)(PMe3) → Ir(PMe3)⁺ + CO + 2 e⁻ (L = PMe3, trimethylphosphine)", "ωB97M-V": 8.78, "PBE0-D3(BJ)": 9.05, "r²SCAN-D4": 9.25, "B2GP-PLYP-D3(BJ)": 9.2, "CCSD(T)": 9.03}, {"member": "e⁻ + Ir(CO)(NH3) → Ir(NH3)⁺ + CO + 2 e⁻ (L = NH3, ammine)", "note": "ωB97M-V is 0.41 eV from CCSD(T) for this value, so the main value is unsure.", "ωB97M-V": 9.98, "PBE0-D3(BJ)": 10.46, "r²SCAN-D4": 10.84, "B2GP-PLYP-D3(BJ)": 10.61, "CCSD(T)": 10.39}], "agreement": {"margin": 0.05, "all methods": {"on_each_member's_sign": {"agree": 9, "disagree": 0}, "on_each_pair's_order": {"agree": 33, "disagree": 2, "too_close_to_tell": 1}}, "PBE0-D3(BJ) against ωB97M-V": {"on_each_member's_sign": {"agree": 9, "disagree": 0}, "on_each_pair's_order": {"agree": 34, "disagree": 2}, "mean_difference": 0.403, "mean_absolute_difference_as_percent_of_the_mean_size": 4.1, "mean_absolute_difference_in_changes_between_members_as_percent_of_their_mean_size": 21.0}, "r²SCAN-D4 against ωB97M-V": {"on_each_member's_sign": {"agree": 9, "disagree": 0}, "on_each_pair's_order": {"agree": 34, "disagree": 2}, "mean_difference": 0.673, "mean_absolute_difference_as_percent_of_the_mean_size": 6.8, "mean_absolute_difference_in_changes_between_members_as_percent_of_their_mean_size": 32.3}, "B2GP-PLYP-D3(BJ) against ωB97M-V": {"on_each_member's_sign": {"agree": 9, "disagree": 0}, "on_each_pair's_order": {"agree": 33, "disagree": 2, "too_close_to_tell": 1}, "mean_difference": 0.567, "mean_absolute_difference_as_percent_of_the_mean_size": 5.7, "mean_absolute_difference_in_changes_between_members_as_percent_of_their_mean_size": 34.0}, "CCSD(T) against ωB97M-V": {"on_each_member's_sign": {"agree": 9, "disagree": 0}, "on_each_pair's_order": {"agree": 34, "disagree": 2}, "mean_difference": 0.289, "mean_absolute_difference_as_percent_of_the_mean_size": 2.9, "mean_absolute_difference_in_changes_between_members_as_percent_of_their_mean_size": 18.8}}}, {"quantity": "the threshold at 0 K of dissociative attachment, with the electron on what remains, in eV"}]}